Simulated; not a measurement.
{"formula": "Cu2AlCrO4", "space_group": "P-3m1", "property": "refractive index and optical absorption", "method": {"name": "r²SCAN+U by independent particles, moved to HSE06's gap, without excitons, local fields, phonons or spin–orbit coupling", "program": "our DFT code", "known_error": "We have no test on magnets, and in our tests on 54 other crystals with direct gaps over 1.2 eV, it missed the refractive index measured below the gap by 3% on average."}, "notes": ["In a magnet one shift for all transitions is crude, and those within an ion's own shell, which colour many such crystals, are missing. Its magnetic order, with its orbitals, has less symmetry than the given structure, and so adds to any difference between polarisations. Domains, or warmth, would average that part out.", "The onsets share the error of HSE06's gap. In our tests on 44 magnetic insulators of 3d metals, HSE06 missed the measured gap, mostly an edge of absorption, by 0.7 eV on average, and was usually too wide.", "The remaining notes are on the crystal's structure and ground state.", "r²SCAN binds monovalent Cu in oxides too weakly against divalent Cu and the metal, by about 0.1 eV for each Cu atom in our test against measurement. So it makes Cu₂O unstable against CuO and Cu, though the real one is stable.", "In our tests on oxides, the gap in r²SCAN with a U missed measured ones by 0.5 eV on average, and was about as often too wide as too narrow.", "r²SCAN+U can choose the wrong magnetic order, or give one to a crystal that really has none."], "caution": "Some of these results are doubtful; see the notes after them.", "values": {"refractive_index_at_long_wavelengths": 2.27, "electronic_permittivity": 5.16, "refractive_index_at_589_nm": 2.38, "refractive_index_at_589_nm_by_polarisation": {"across c": 2.47, "along c": 2.19}, "birefringence_at_long_wavelengths": 0.224, "birefringence_at_589_nm": 0.287, "abbe_number": 15, "onset_of_direct_absorption_at_1_per_μm_eV": 3.84, "onset_above_band_gap_eV": 0.29, "onset_of_direct_absorption_at_10_per_μm_eV": 4.03, "direct_absorption_at_589_nm_per_μm": 0, "efficiency_of_an_ideal_solar_cell_0.5_μm_thick_by_direct_absorption_percent": 0.2}, "structure": {"cell": {"a": 2.9, "c": 11.388}, "sites": [["Cu", "2d", "1/3", "2/3", 0.2467], ["Al", "1a", 0, 0, 0], ["Cr", "1b", 0, 0, 0.5], ["O", "2d", "1/3", "2/3", 0.0833], ["O", "2d", "1/3", "2/3", 0.4082]], "relaxed_in": "r²SCAN+U (U = 1 eV on Cr)", "starting_structure": "a calculated one from the Open Quantum Materials Database"}, "ground_state": {"method": "r²SCAN+U", "program": "our DFT code", "energy_above_hull_meV_per_atom": 9, "magnetic_order": "antiferromagnetic"}, "repeats": [{"of": "an absorption spectrum", "report": ["Optical spectrum by independent particles, in VASP with r²SCAN+U, on the structure that r²SCAN+U relaxed in our DFT code, without excitons, local fields, phonons or spin–orbit coupling. It takes from our DFT code what the highest bands add to ε₁. VASP's own direct gap at our DFT code's k-point is 2.35 eV, against 2.35 in our DFT code. VASP's spectrum is moved to the first run's gaps in HSE06, which weren't repeated here.", "It gives: Kane energy of the transition across the least direct gap, 0.00 eV; photon energy at which absorption reaches 1 per μm, 3.88 eV; height of the onset of absorption above the band gap, 0.33 eV; absorption coefficient at 589 nm, 0.00 per μm; spread of the onset of absorption between polarisations, 0.11 eV; refractive index at 589 nm, 2.38; birefringence at 589 nm, 0.281; electronic permittivity by independent particles, 5.17; Abbe number, 15.5; long-wave birefringence by independent particles, 0.220; limiting solar efficiency of a film 500 nm thick, 0.1%.", "The order of its spins splits polarisations that the printed crystal makes alike, so we don't rely on its spread of the onsets."]}], "notes_on_the_results": {"notes": ["Every transition is moved up by 1.28 eV, which makes the least direct gap 3.62 eV, as in HSE06. The band gap in HSE06 is 3.54 eV, and without phonons nothing is absorbed between the two.", "The transition across r²SCAN+U's least direct gap is forbidden or nearly so: its Kane energy 2|p|²/m is under 0.01 eV. The first transition at that point whose mean Kane energy is 1 eV or more lies 0.85 eV higher.", "Some polarisation reaches 1 per μm at 3.81 eV, and at 3.94 eV all of them do, a spread of 0.13 eV. By axis, it is first reached at 3.82 eV across c and 3.93 eV along c.", "Up to 11 eV, the mean ε₂, smoothed, has peaks of 8.8 at 4.6 eV, 8.3 at 5.2 eV, 3.5 at 7.5 eV and 3.1 at 10.3 eV.", "The order of its spins splits polarisations that the given structure makes alike, so the spread of the onsets is unsure, and the birefringence may owe something to that order.", "The remaining notes are on the crystal's structure and ground state.", "A non-collinear magnetic order, of which none was calculated, is likely to be lower.", "In its magnetic order, a distortion strains the crystal by up to 0.2% and shifts atoms by up to 0.02 Å, which is averaged out in the structure that is given."]}, "run_times": {"this_property": ["Our DFT code, HSE06 single point with band energies (32 atoms, 25 k-points, bands at 8 k-points, spin-polarised): 1.9 min on 16 vCPUs (AMD EPYC).", "Our DFT code, r²SCAN+U single point with independent-particle optics, 2 runs (32 atoms, 192 k-points, spin-polarised): 2.2 min (1 k-point for the optics, 63 empty bands) and 62 min (100 empty bands) on 16 vCPUs (AMD EPYC).", "Together these used 18 vCPU-hours."]}}